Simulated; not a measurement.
{"formula": "C14H16CdN2O6S", "space_group": "C2/c", "property": "surface energy and band edges", "of": {"face": "(0 0 1)", "termination": "H, with 2 O at 0.21 Å beneath it as cut"}, "method": {"name": "r²SCAN+rVV10 on a slab, with HSE06 for the band edges that are marked so", "program": "dft", "known_error": "In our tests on ten faces, ionisation energies were on average 0.4 eV off in HSE06 and 0.8 in r²SCAN, and up to 1.1 and 1.7 too low (MgO), and seven faces' affinities 0.3 and 0.4 eV off on average, and up to 0.9 and 1.2; the surface energy is untested."}, "notes": ["Layers, chains or molecules can stay where the learned potential left them, with forces under the limit, so the outer atoms' moves are unsure.", "The slab is bare and stoichiometric. A learned potential (PET-OMat) chose its cut and starting positions, from which r²SCAN+rVV10 relaxed it, with its middle held. A reconstruction may have been missed.", "The remaining notes are on the crystal's structure and ground state.", "The gap in r²SCAN+rVV10 is typically 20 to 30% too narrow, by our tests."], "structure": {"cell": {"a": 15.131, "b": 14.7, "c": 6.91, "beta": 111.23}, "sites": [["N", "8f", 0.0925, 0.1652, 0.2535], ["H", "8f", 0.0802, 0.1466, 0.7463], ["H", "8f", 0.0991, 0.4178, 0.1344], ["H", "8f", 0.0893, 0.4708, 0.3219], ["H", "8f", 0.1919, 0.2844, 0.0842], ["H", "8f", 0.1992, 0.2555, 0.7309], ["H", "8f", 0.2161, 0.3027, 0.3485], ["H", "8f", 0.2002, 0.4126, 0.7534], ["H", "8f", 0.2221, 0.0613, 0.7514], ["Cd", "4e", 0, 0.2931, 0.25], ["C", "8f", 0.0447, 0.0828, 0.7491], ["C", "8f", 0.0479, 0.0851, 0.2512], ["C", "8f", 0.0926, 0.0006, 0.25], ["C", "8f", 0.1798, 0.1653, 0.2484], ["C", "8f", 0.1855, 0.0023, 0.2511], ["C", "8f", 0.2255, 0.2541, 0.2385], ["C", "8f", 0.2288, 0.0839, 0.2493], ["O", "8f", 0.0326, 0.3007, 0.6133], ["O", "8f", 0.0794, 0.4173, 0.8802], ["O", "8f", 0.1046, 0.4105, 0.2805], ["S", "4e", 0, 0.6418, 0.25]], "relaxed_in": "r²SCAN+rVV10", "starting_structure": "a measured one from the Crystallography Open Database", "slab": {"atoms": 240, "thickness_A": 19.3, "surface_cell": {"a": 10.55, "b": 10.55, "gamma": 91.7}}}, "values": {"surface_energy_J_per_m2": 0.25, "ionisation_energy_eV": 6.11, "electron_affinity_eV": 3.28, "ionisation_energy_hse06_eV": 6.43, "electron_affinity_hse06_eV": 2.92, "gap_at_face_eV": 2.83, "tensile_surface_stress_averaged_over_directions_N_per_m": 0.2, "outer_atoms_move_out_from_slab_middle_A": {"H": -0.01}}, "ground_state": {"method": "r²SCAN+rVV10", "program": "dft", "energy_above_hull_meV_per_atom": 149, "magnetic_order": "none"}, "notes_on_the_results": {"notes": ["The cut breaks 1.8 Cd–O (2.38 Å) bonds per nm², besides 1.8 H···O (1.67 Å) hydrogen bonds, for the two new faces together."]}, "run_times": {"this_property": ["The learned potential PET-OMat, first guess at the structure, which DFT may not use (80 atoms): 27 s on 4 vCPUs (AMD EPYC).", "The learned potential PET-OMat, screening and relaxations of candidate slabs, 6 runs: from 9 s (at most 128 atoms) to 15 min (at most 200 atoms, 4 faces) on 16 vCPUs (AMD EPYC), summing to 35 min.", "r²SCAN+rVV10 relaxation in a fixed cell, 6 runs (cell with vacuum): from 71 s (160 atoms, 4 k-points, 12 steps) to 3.4 min (160 atoms, 6 k-points, 10 steps) on 16 vCPUs, summing to 11 min.", "r²SCAN+rVV10 single point, 12 runs: from 11 s (80 atoms, 24 k-points) to 75 s (240 atoms, 6 k-points, cell with vacuum) on 16 vCPUs, summing to 7.4 min.", "r²SCAN+rVV10 single point with band energies, 5 runs: from 7 s (80 atoms, 12 k-points, bands at 1 k-point) to 3.2 min (240 atoms, 4 k-points, bands at 14 k-points, cell with vacuum) on 16 vCPUs, summing to 6.4 min.", "HSE06 single point with band energies (80 atoms, 18 k-points, bands at 1 k-point): 34 s on 32 vCPUs (Intel Xeon).", "HSE06 single point, 3 runs (160 atoms, cell with vacuum): from 64 s (2 k-points) to 4.4 min (4 k-points) on 16 vCPUs, summing to 8.1 min.", "Together these used 18 vCPU-hours.", "These runs were for 3 cuts of its faces together."]}}